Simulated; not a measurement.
{"formula": "Sc4TiN5", "space_group": "I4/mmm", "property": "surface energy and work function", "of": {"face": "(0 0 1)", "terminations": ["ScN, with TiN at 2.14 Å beneath it as cut", "ScN, with ScN at 2.25 Å, ScN at 4.52 Å and TiN at 6.66 Å beneath it as cut"]}, "method": {"name": "r²SCAN on a slab", "program": "dft", "known_error": "In our r²SCAN tests, work functions were 0.2 eV too low on average and up to 0.7 (37 faces of 16 crystals), and five elements' mean surface energies within 21% of measurement; compounds' are untested."}, "notes": ["The surface stress is rough: in our test on one face of a metal, it went from 0.8 to 1.9 N/m with the mesh and the thickness.", "The slab's two sides differ, so its energy and stress are their means, and any pair of numbers is in the order of the terminations.", "The slab is bare and stoichiometric. A learned potential (PET-OMat) chose its cut and starting positions, from which r²SCAN relaxed it, with its middle held. A reconstruction may have been missed, and no other thickness was tried."], "values": {"mean_surface_energy_J_per_m2": 1.34, "work_function_eV": [2.12, 2.84], "mean_tensile_surface_stress_averaged_over_directions_N_per_m": 2.9, "outer_atoms_move_out_from_slab_middle_A": [{"Sc": -0.06, "N": -0.01}, {"Sc": -0.05, "N": -0.05}]}, "structure": {"cell": {"a": 3.143, "c": 22.159}, "sites": [["Sc", "4e", 0, 0, 0.1994], ["Sc", "4e", 0, 0, 0.4021], ["Ti", "2a", 0, 0, 0], ["N", "2b", 0, 0, 0.5], ["N", "4e", 0, 0, 0.0952], ["N", "4e", 0, 0, 0.3009]], "relaxed_in": "r²SCAN", "starting_structure": "a calculated one from the Alexandria database", "slab": {"atoms": 10, "thickness_A": 11.1, "surface_cell": {"a": 3.14, "b": 3.14, "gamma": 90.0}}}, "ground_state": {"method": "r²SCAN", "program": "dft", "energy_above_hull_meV_per_atom": 15, "magnetic_order": "none"}, "notes_on_the_results": {"notes": ["The cut breaks 40.5 Sc–Sc (3.16 Å) and 20.2 Sc–N (2.24 to 2.31 Å) bonds per nm², for the two new faces together."]}, "run_times": {"this_property": ["The learned potential PET-OMat, first guess at the structure, which DFT may not use (10 atoms): 10 s on 4 vCPUs (AMD EPYC).", "The learned potential PET-OMat, screening and relaxations of candidate slabs, 3 runs (at most 112 atoms): from 34 s (1 face) to 2.5 min (14 faces) on 16 vCPUs, summing to 4.2 min.", "r²SCAN relaxation in a fixed cell (10 atoms, 144 k-points, cell with vacuum, 5 steps): 9 s on 4 vCPUs (AMD EPYC 9R45).", "r²SCAN single point, 3 runs (10 atoms): from 21 s (324 k-points, cell with vacuum) to 76 s (1,944 k-points) on 4 vCPUs, summing to 2.7 min.", "r²SCAN relaxation in a fixed cell, 5 runs (cell with vacuum): from 38 s (50 atoms, 36 k-points, 6 steps) to 6.9 min (80 atoms, 24 k-points, 7 steps) on 16 vCPUs, summing to 19 min.", "r²SCAN single point (50 atoms, 65 k-points, cell with vacuum): 2.7 min on 4 vCPUs (Intel Xeon 6975P-C).", "r²SCAN single point, 7 runs: from 34 s (10 atoms, 1,890 k-points) to 7.7 min (80 atoms, 45 k-points, cell with vacuum) on 16 vCPUs, summing to 21 min.", "Together these used 12 vCPU-hours.", "These runs were for 6 cuts of its faces together."]}}